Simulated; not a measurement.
{"formula": "CrSeS", "space_group": "P-6m2", "property": "band gap", "method": {"name": "HSE06, without phonons or spin–orbit coupling", "program": "dft", "known_error": "In our tests on 44 magnetic insulators of 3d metals, HSE06 missed the measured gap, mostly an edge of absorption, by 0.7 eV on average, and was usually too wide."}, "notes": ["Whether the gap is direct is judged in the zone of the magnetic cell, which is 4 times as large as the crystal's primitive cell and folds its bands.", "HSE06 can open a false gap in a magnetic chalcogenide, pnictide or intermetallic compound of V, Cr, Fe, Co or Ni that is really a metal, or make a real gap far too wide: in one of our tests three times the measured one.", "The remaining notes are on the crystal's structure and ground state.", "r²SCAN+rVV10 can choose the wrong magnetic order, or give one to a crystal that really has none."], "caution": "The crystal's structure or ground state is in some doubt; see the notes after the results.", "structure": {"cell": {"a": 3.211, "c": 12.511}, "sites": [["Cr", "1a", 0, 0, 0], ["Cr", "1b", 0, 0, 0.5], ["Se", "2h", "1/3", "2/3", 0.1274], ["S", "2i", "2/3", "1/3", 0.3855]], "relaxed_in": "r²SCAN+rVV10", "starting_structure": "a calculated one from the Open Quantum Materials Database"}, "values": {"band_gap_eV": 0.22, "gap_type": "indirect", "least_direct_gap_eV": 0.45}, "ground_state": {"method": "r²SCAN+rVV10", "program": "dft", "energy_above_hull_meV_per_atom": 214, "band_gap_eV": 0.06, "magnetic_order": "antiferromagnetic"}, "notes_on_the_results": {"notes": ["The remaining notes are on the crystal's structure and ground state.", "A non-collinear magnetic order, of which none was calculated, is likely to be lower.", "In its magnetic order, a distortion strains the crystal by up to 0.6% and shifts atoms by up to 0.01 Å, which is averaged out in the structure that is given.", "Calculated moments can open a gap as narrow as this crystal's in one that is really a metal, as r²SCAN's do in TaSe₂, though a real gap may also be wider."]}, "run_times": {"this_property": ["HSE06 single point with band energies, 4 runs (24 atoms, 18 k-points, spin-polarised): from 1.8 min (bands at 4 k-points) to 3.5 min (bands at 8 k-points) on 16 vCPUs (AMD EPYC), summing to 10 min.", "PBEsol+U single point, 5 runs (24 atoms, 8 k-points, spin-polarised): 9 to 21 s each on 4 vCPUs (AMD EPYC), summing to 75 s.", "PBEsol+U search for the lowest filling of the orbitals (24 atoms, 8 k-points, spin-polarised, light settings): 2.0 min on 4 vCPUs (AMD EPYC).", "HSE06 single point (24 atoms, 18 k-points, spin-polarised): 70 s on 16 vCPUs (AMD EPYC).", "Together these used 3.2 vCPU-hours."]}}